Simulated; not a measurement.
{"formula": "SrLa2Te3", "space_group": "Immm", "property": "Bader charges", "method": {"name": "r²SCAN+rVV10, with Bader's analysis of the density", "program": "our DFT code", "known_error": "In our tests on over 100 crystals, our DFT code's and VASP's mean charges of an element differed by 0.01 e in the median, and by about 0.3 e at most, in perchlorates, where our DFT code's match a calculation with all the electrons."}, "notes": ["A Bader charge is not an oxidation state: in a salt it's usually smaller, and in an alloy it also counts how the atoms share the space.", "Our own script averages the atoms' charges, and gives any maximum of the density on a bond between two like atoms of a non-metal or metalloid to those atoms.", "Electrons between the atoms, as in an electride, count as an atom's unless the density has a maximum there.", "The values leave out spin–orbit coupling."], "caution": "The crystal's structure or ground state is in some doubt; see the notes after the results.", "structure": {"cell": {"a": 4.582, "b": 6.514, "c": 13.874}, "sites": [["Sr", "2a", 0, 0, 0], ["La", "4i", 0, 0, 0.3348], ["Te", "2d", 0.5, 0, 0.5], ["Te", "4j", 0.5, 0, 0.1676]], "relaxed_in": "r²SCAN+rVV10", "starting_structure": "a calculated one from the Alexandria database"}, "values": {"mean_charges_e": {"Sr": 1.41, "La": 1.53, "Te": -1.49}, "mean_basin_volumes_Å3": {"Sr": 19.9, "La": 25.2, "Te": 45.6}}, "ground_state": {"method": "r²SCAN+rVV10", "program": "our DFT code", "energy_above_hull_meV_per_atom": 33, "magnetic_order": "none"}, "notes_on_the_results": {"notes": ["The remaining notes are on the crystal's structure and ground state.", "Another structure of this formula, one from OQMD in space group P-3m1, lies 18 meV per atom below the crystal."]}, "run_times": {"this_property": ["Our DFT code, r²SCAN+rVV10 single point with Bader charges (6 atoms, 480 k-points): 39 s on 4 vCPUs (Intel Xeon)."]}}